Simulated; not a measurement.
{"formula": "C15H13N3O2S", "space_group": "P-1", "property": "effective masses", "method": {"name": "r²SCAN+rVV10 without spin–orbit coupling or phonons, as the bare bands' conductivity masses, averaged over each edge's carriers at 300 K", "program": "The DFT code and BoltzTraP2 26.3.1"}, "notes": ["A carrier's mass is the harmonic mean over directions.", "The distance to the next band is the least at one k-point, among the states within 0.1 eV of the edge.", "A density-of-states mass gives the effective density of states at 300 K, and can lie under the conductivity mass where a band isn't parabolic.", "Values are capped at 50 mₑ. A heavier mass is only rough, and the interpolation's noise can make it far too light.", "Coordinates of k are in the reciprocal axes of the conventional cell."], "caution": "The crystal's structure or ground state is in some doubt; see the notes after the results.", "values": {"electron_mass_mₑ": 14, "electron_masses_by_direction_mₑ": {"at 2° from a": 5.5, "at 24° from b": "over 50", "at 14° from the normal to the ab plane": "over 50"}, "electron_density_of_states_mass_mₑ": 8.3, "effective_density_of_conduction_states_at_300_K_per_cm3": 6e+20, "conduction_bottom_at": "zone-boundary point k = (0, 0, 0.5)", "distance_to_the_next_conduction_band_eV": 0.22, "hole_mass_mₑ": 15, "hole_masses_by_direction_mₑ": {"along a": 5.1, "at 25° from the normal to the ac plane": "over 50", "at 15° from the normal to the ab plane": "over 50"}, "hole_density_of_states_mass_mₑ": 11, "effective_density_of_valence_states_at_300_K_per_cm3": 8.9e+20, "valence_top_at": "zone-boundary point k = (0, 0, 0.5)", "distance_to_the_next_valence_band_eV": 0.21}, "structure": {"cell": {"a": 6.866, "b": 9.023, "c": 12.09, "alpha": 93.96, "beta": 105.02, "gamma": 110.82}, "sites": [["C", "2i", 0.0146, 0.3143, 0.0451], ["C", "2i", 0.0878, 0.1365, 0.8771], ["C", "2i", 0.1241, 0.9036, 0.1174], ["C", "2i", 0.1595, 0.8151, 0.0314], ["C", "2i", 0.2264, 0.3531, 0.0389], ["C", "2i", 0.2191, 0.3908, 0.6152], ["C", "2i", 0.2492, 0.4836, 0.4527], ["C", "2i", 0.2645, 0.2634, 0.9551], ["C", "2i", 0.2609, 0.5039, 0.341], ["C", "2i", 0.2666, 0.5561, 0.641], ["C", "2i", 0.2842, 0.6158, 0.5377], ["C", "2i", 0.3022, 0.6568, 0.315], ["C", "2i", 0.2961, 0.647, 0.7547], ["C", "2i", 0.324, 0.7695, 0.5081], ["C", "2i", 0.3322, 0.7882, 0.3971], ["H", "2i", 0.0142, 0.615, 0.8896], ["H", "2i", 0.1719, 0.2363, 0.4598], ["H", "2i", 0.2386, 0.4028, 0.2786], ["H", "2i", 0.259, 1.0026, 0.179], ["H", "2i", 0.2667, 0.566, 0.8169], ["H", "2i", 0.1855, 0.7104, 0.7459], ["H", "2i", 0.3127, 0.6779, 0.229], ["H", "2i", 0.3236, 0.8482, 0.0252], ["H", "2i", 0.3622, 0.4525, 0.1002], ["H", "2i", 0.343, 0.8694, 0.5709], ["H", "2i", 0.359, 0.9045, 0.3711], ["H", "2i", 0.4283, 0.2906, 0.9497], ["H", "2i", 0.4619, 0.7394, 0.7898], ["O", "2i", 0.0577, 0.1138, 0.2889], ["O", "2i", 0.3437, 0.0214, 0.8055], ["N", "2i", 0.1492, 0.1451, 0.6572], ["N", "2i", 0.1932, 0.2925, 0.6933], ["N", "2i", 0.2086, 0.3485, 0.5014], ["S", "2i", 0.1332, 0.0326, 0.764]], "relaxed_in": "r²SCAN+rVV10", "starting_structure": "a measured one from the Crystallography Open Database"}, "ground_state": {"method": "r²SCAN+rVV10", "program": "dft", "energy_above_hull_meV_per_atom": 269, "magnetic_order": "none"}, "notes_on_the_results": {"notes": ["Electrons, whose edge lies at the zone-boundary point k = (0, 0, 0.5): 5.53 mₑ at 2° from a, 57 at 24° from b and 110 at 14° from the normal to the ab plane, with a harmonic mean of 14.5. Their density-of-states mass, with all bands and valleys, is 8.28 mₑ. At the edge's own wavevector, the next band lies 0.45 eV higher. Among the states within 0.1 eV of the edge, that vertical distance falls to about 0.22 eV.", "Holes, whose edge lies at the zone-boundary point k = (0, 0, 0.5): 5.14 mₑ along a, 670 at 25° from the normal to the ac plane and 970 at 15° from the normal to the ab plane, with a harmonic mean of 15.2. Their density-of-states mass, with all bands and valleys, is 10.8 mₑ. At the edge's own wavevector, the next band lies 0.48 eV lower. Among the states within 0.1 eV of the edge, that vertical distance falls to about 0.21 eV.", "The remaining notes are on the crystal's structure and ground state.", "Its volume ends 7% smaller than in the measured structure from which it began. The calculation leaves out thermal and zero-point expansion.", "In our tests on crystals of molecules, so narrow a gap in r²SCAN+rVV10 was typically 25 to 40% narrower than HSE06's, which may itself be too narrow."], "on_the_method": {"known_error": "We have no test on crystals of molecules or on bands as narrow as its electrons' and holes', whose masses depend strongly on the functional, and whose real carriers often hop as small polarons."}}, "run_times": {"this_property": ["r²SCAN+rVV10 single point with band energies, 4 runs (68 atoms, 18 k-points): from 17 s (bands at 46 k-points) to 68 s (bands at 320 k-points) on 16 vCPUs (AMD EPYC), summing to 3.0 min.", "BoltzTraP2, band interpolation and Boltzmann transport (68 atoms, 4 bands, 312 irreducible k-points): 2 s on 4 vCPUs (AMD EPYC).", "Together these used 47 vCPU-minutes."]}}